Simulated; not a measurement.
{"formula": "CaMg3Ta2N6", "space_group": "C2/m", "property": "Bader charges", "method": {"name": "r²SCAN, with Bader's analysis of the density", "program": "our DFT code", "known_error": "In our tests on over 100 crystals, our DFT code's and VASP's mean charges of an element differed by 0.01 e in the median, and by about 0.3 e at most, in perchlorates, where our DFT code's match a calculation with all the electrons."}, "notes": ["Sites are numbered by element in the order of the structure's list, and are given only where an element's atoms differ by 0.05 e or more.", "A Bader charge is not an oxidation state: in a salt it's usually smaller, and in an alloy it also counts how the atoms share the space.", "Our own script averages the atoms' charges, and gives any maximum of the density on a bond between two like atoms of a non-metal or metalloid to those atoms.", "The values leave out spin–orbit coupling.", "The remaining notes are on the crystal's structure and ground state.", "The gap in r²SCAN is typically 20 to 30% too narrow, by our tests."], "values": {"mean_charges_e": {"Ca": 1.41, "Mg": 1.72, "Ta": 2.55, "N": -1.95}, "charges_of_unlike_sites_e": {"N1": -1.99, "N2": -1.97, "N3": -1.88}, "mean_basin_volumes_Å3": {"Ca": 10.4, "Mg": 5.0, "Ta": 9.9, "N": 15.0}}, "structure": {"cell": {"a": 14.153, "b": 3.116, "c": 6.251, "beta": 101.04}, "sites": [["Ca", "2a", 0, 0, 0], ["Mg", "2c", 0, 0, 0.5], ["Mg", "4i", 0.3265, 0, 0.1623], ["Ta", "4i", 0.342, 0, 0.663], ["N", "4i", 0.1722, 0, 0.1103], ["N", "4i", 0.1721, 0, 0.5753], ["N", "4i", 0.4805, 0, 0.7207]], "relaxed_in": "r²SCAN", "starting_structure": "a calculated one from the Alexandria database"}, "ground_state": {"method": "r²SCAN", "program": "our DFT code", "energy_above_hull_meV_per_atom": 81, "magnetic_order": "none"}, "run_times": {"this_property": ["Our DFT code, r²SCAN single point with Bader charges (12 atoms, 288 k-points): 20 s on 4 vCPUs (AMD EPYC)."]}}